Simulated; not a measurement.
{"formula": "C8H8OS2", "space_group": "P-1", "property": "electric field gradients and quadrupole couplings", "method": {"name": "r²SCAN+rVV10", "program": "dft", "known_error": "In our tests on 74 crystals, 83 quadrupole couplings of various elements lay typically 10% from the measured ones, and within 25% four times in five, though small ones can be far off."}, "notes": ["The gradients are for atoms at rest. Vzz is the tensor's principal value of largest size. A coupling is the size of eQVzz/h, for the isotope's tabulated quadrupole moment Q (Stone, IAEA, INDC(NDS)-0833, 2021). A site's number counts its element's sites in the structure's order.", "Our tests had no ²H. Where water or a CH₃, NH₃ or NH₄ group turns, a measured coupling is an average, and can be far smaller.", "The remaining notes are on the crystal's structure and ground state.", "In a crystal of molecules, the gap in r²SCAN+rVV10 was typically 35 to 45% narrower than by G₀W₀ in our tests."], "caution": "Some of these results are doubtful; see the notes after them.", "values": {"sites": {"C1": {"Vzz_1e21_V_per_m2": 0.84, "asymmetry": 0.61}, "C2": {"Vzz_1e21_V_per_m2": 0.94, "asymmetry": 0.41}, "C3": {"Vzz_1e21_V_per_m2": -0.81, "asymmetry": 0.78}, "C4": {"Vzz_1e21_V_per_m2": 0.84, "asymmetry": 0.91}, "C5": {"Vzz_1e21_V_per_m2": 3.6, "asymmetry": 0.62}, "C6": {"Vzz_1e21_V_per_m2": 1.91, "asymmetry": 0.41}, "C7": {"Vzz_1e21_V_per_m2": -3.08, "asymmetry": 0.34}, "C8": {"Vzz_1e21_V_per_m2": -2.81, "asymmetry": 0.38}, "H1": {"Vzz_1e21_V_per_m2": 2.7, "asymmetry": 0.02, "isotope": "2H", "quadrupole_coupling_size_MHz": 0.187, "highest_NQR_line_MHz": 0.141}, "H2": {"Vzz_1e21_V_per_m2": 2.8, "asymmetry": 0.03, "isotope": "2H", "quadrupole_coupling_size_MHz": 0.194, "highest_NQR_line_MHz": 0.147}, "H3": {"Vzz_1e21_V_per_m2": 2.7, "asymmetry": 0.02, "isotope": "2H", "quadrupole_coupling_size_MHz": 0.187, "highest_NQR_line_MHz": 0.141}, "H4": {"Vzz_1e21_V_per_m2": 2.75, "asymmetry": 0.03, "isotope": "2H", "quadrupole_coupling_size_MHz": 0.19, "highest_NQR_line_MHz": 0.144}, "H5": {"Vzz_1e21_V_per_m2": 2.59, "asymmetry": 0.06, "isotope": "2H", "quadrupole_coupling_size_MHz": 0.179, "highest_NQR_line_MHz": 0.137}, "H6": {"Vzz_1e21_V_per_m2": 2.77, "asymmetry": 0.03, "isotope": "2H", "quadrupole_coupling_size_MHz": 0.191, "highest_NQR_line_MHz": 0.145}, "H7": {"Vzz_1e21_V_per_m2": 2.73, "asymmetry": 0.03, "isotope": "2H", "quadrupole_coupling_size_MHz": 0.189, "highest_NQR_line_MHz": 0.143}, "H8": {"Vzz_1e21_V_per_m2": 2.61, "asymmetry": 0.07, "isotope": "2H", "quadrupole_coupling_size_MHz": 0.18, "highest_NQR_line_MHz": 0.138}, "O": {"Vzz_1e21_V_per_m2": -10.9, "asymmetry": 0.4, "Vzz_axis": "at 85° to its shortest bond (to C)", "isotope": "17O", "quadrupole_coupling_size_MHz": 6.74, "highest_NQR_line_MHz": 1.96}, "S1": {"Vzz_1e21_V_per_m2": 22.4, "asymmetry": 0.87, "isotope": "33S", "quadrupole_coupling_size_MHz": 37.5, "highest_NQR_line_MHz": 21.0}, "S2": {"Vzz_1e21_V_per_m2": 16.8, "asymmetry": 0.97, "isotope": "33S", "quadrupole_coupling_size_MHz": 28.2, "highest_NQR_line_MHz": 16.2}}}, "structure": {"cell": {"a": 6.689, "b": 8.034, "c": 8.1, "alpha": 82.22, "beta": 85.82, "gamma": 62.79}, "sites": [["C", "2i", 0.0884, 0.3084, 0.3682], ["C", "2i", 0.1311, 0.1998, 0.085], ["C", "2i", 0.1637, 0.3311, 0.188], ["C", "2i", 0.1925, 0.1055, 0.4415], ["C", "2i", 0.2171, 0.0458, 0.6125], ["C", "2i", 0.2524, 0.9986, 0.1617], ["C", "2i", 0.2729, 0.9631, 0.3383], ["C", "2i", 0.3426, 0.846, 0.0754], ["H", "2i", 0.0488, 0.7601, 0.9199], ["H", "2i", 0.0696, 0.4771, 0.1335], ["H", "2i", 0.0954, 0.6318, 0.6256], ["H", "2i", 0.1362, 0.3875, 0.4431], ["H", "2i", 0.1554, 0.1523, 0.7009], ["H", "2i", 0.1906, 0.2124, 0.9569], ["H", "2i", 0.3409, 0.299, 0.1864], ["H", "2i", 0.3383, 0.8534, 0.9405], ["O", "2i", 0.3069, 0.8734, 0.6677], ["S", "2i", 0.4049, 0.7287, 0.4229], ["S", "2i", 0.4693, 0.6272, 0.1849]], "relaxed_in": "r²SCAN+rVV10", "starting_structure": "a measured one from the Crystallography Open Database"}, "ground_state": {"method": "r²SCAN+rVV10", "program": "dft", "energy_above_hull_meV_per_atom": 167, "magnetic_order": "none"}, "notes_on_the_results": {"notes": ["By Löwdin's projections, O's p orbital along the axis of Vzz holds 1.75 electrons, and the two across it 1.50 each on average. These counts move charge from anions to cations, so they compare only between sites with like neighbours, and to about 0.03 electron. In our tests such counts followed large changes of a gradient, but not always those of about 10%.", "Where the asymmetry is near 1, Vzz's sign and axis say little."]}, "run_times": {"this_property": ["r²SCAN+rVV10 single point with electric field gradients (38 atoms, 120 k-points): 16 s on 16 vCPUs (AMD EPYC).", "r²SCAN+rVV10 single point (38 atoms, 120 k-points): 29 s on 16 vCPUs (AMD EPYC).", "Together these used 12 vCPU-minutes."]}}